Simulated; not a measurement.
{"formula": "CsC2O2", "space_group": "C2/m", "property": "orbital make-up of the electronic states", "method": {"name": "r²SCAN, with Löwdin's projections of the states", "program": "our DFT code", "known_error": "In our tests on 61 crystals, our DFT code and VASP agreed within 0.05 eV on a centre and 1 point on a share nine times in ten, but another choice of orbitals often changes a share by 10 to 60% of itself, and typically moves a centre by 0.1 eV, or by 0.3 for an early metal's d and 0.7 for a metal's p."}, "notes": ["Our DFT code projects the states on free atoms' orbitals, made orthogonal by Löwdin's method, and our own script averages over energy, so counts and shares are approximate.", "A shell's centre is the mean energy of the middle 80% of its filled states, over all its element's atoms, and its marks are the means around their 10% and 90% points. Its count includes its share of the bonds, so a formally empty shell has one too.", "Energies are from the valence-band top, and states are counted down to −12 eV, or −17 for Cs 5p. A shell may have gaps between its marks, so its centre is a mean and needn't be a level. Weight in a distant band can pull a mark far out, and the centre too.", "The shares of the highest filled and the lowest empty state are means over any states that are degenerate with them. Those within 0.3 eV can differ, since a flatter band nearby can outweigh that state.", "The rest of the states lies in shells that aren't named, such as most elements' outer s, or in no orbital, as between the atoms. Most metals' empty p shells aren't projected on, so their neighbours' counts and shares take in part of that weight.", "The empty d shell of Cs isn't projected on, so the other atoms' shares take in part of that weight.", "These states are calculated without spin–orbit coupling, which would split Cs 5p.", "The remaining notes are on the crystal's structure and ground state.", "The gap in r²SCAN is typically 20 to 30% too narrow, by our tests."], "caution": "Some of these results are doubtful; see the notes after them.", "values": {"filled_shells": {"Cs 5p": {"electrons_per_atom": 6.0, "centre_eV": -7.87, "lower_mark_eV": -8.4, "upper_mark_eV": -6.6}, "C 2p": {"electrons_per_atom": 2.2, "centre_eV": -6.3, "lower_mark_eV": -10.1, "upper_mark_eV": -1.5}, "O 2p": {"electrons_per_atom": 4.8, "centre_eV": -4.28, "lower_mark_eV": -7.9, "upper_mark_eV": -0.8}}, "shares_within_0.3_eV_of_the_valence_band_top_percent": {"O 2p": 71, "C 2p": 24, "the rest": 6}, "shares_within_0.3_eV_of_the_conduction_band_bottom_percent": {"C 2p": 63, "O 2p": 30, "the rest": 7}, "shares_of_the_highest_filled_state_percent": {"O 2p": 72, "C 2p": 24, "the rest": 4}, "shares_of_the_lowest_empty_state_percent": {"C 2p": 58, "O 2p": 29, "the rest": 13}}, "structure": {"cell": {"a": 11.116, "b": 7.018, "c": 4.836, "beta": 92.25}, "sites": [["Cs", "4i", 0.154, 0, 0.2977], ["C", "8j", 0.0476, 0.3948, 0.8975], ["O", "8j", 0.1045, 0.2672, 0.7779]], "relaxed_in": "r²SCAN", "starting_structure": "a calculated one from the Materials Project"}, "ground_state": {"method": "r²SCAN", "program": "our DFT code", "energy_above_hull_meV_per_atom": 239, "magnetic_order": "none"}, "notes_on_the_results": {"notes": ["What a shell has below the lowest energy that is counted, as in the 2s bands of N, O and F, is left out, so its count can be short. That limit may run through a band here, so the marks and centres of C 2p may depend on it.", "The highest energy at which Cs 5p holds most of the states is −7.60 eV, and the next band begins 0.05 eV above that."]}, "run_times": {"this_property": ["Our DFT code, r²SCAN single point with density of states (10 atoms, 5×5×5 k-mesh, 1,200-point k-mesh for the density of states): 20 s on 16 vCPUs (AMD EPYC)."]}}